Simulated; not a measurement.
{"formula": "Cu2HgSiTeS3", "space_group": "Cm", "property": "point defect", "of": {"defect": "La on Hg's site"}, "method": {"name": "DD-RSH-CAM supercell at one k-point, with the atoms held where r²SCAN left them after a search in PBEsol, and corrected for its size", "program": "VASP 6.6.1, with our DFT code for the band gap and the permittivities, and pydefect 0.10.1 for the correction", "known_error": "Seventeen donors' levels were 0.19 eV from measured ones on average, but the six deeper than 0.1 eV were 0.4 off and the worst 1.7."}, "notes": ["Charges from +1 to −1 were calculated, in a supercell of 48 atoms whose images lie 10.3 Å apart. There, at one mean-value k-point, away from Γ, VASP relaxed eleven defect structures with PBEsol, and then, with r²SCAN, the best at each charge that the defect held. A relaxation stops, often at its first step in the second functional, once it is predicted to gain under 4 meV more in the first or 8 meV in the second, and that gain is counted. One that runs out of steps may have up to 50 meV left. The size correction (after Kumagai and Oba) uses a static permittivity of 12 to 21 by axis.", "Where La has a partly filled d or f shell, its levels are less sure, since its structures and spins come from semilocal functionals, and a hybrid too can misplace such a shell.", "Only the nearest neighbours are listed, so longer bonds may be left out.", "A shallow level's depth isn't the hybrid's own, since the model takes its mass and permittivity from the study in r²SCAN.", "The remaining notes are on the crystal's structure and ground state.", "r²SCAN puts Cu's and Ag's filled d levels too high, so such a compound's gap is typically 0.6 to 1.1 eV too narrow, and can close."], "structure": {"cell": {"a": 8.026, "b": 7.975, "c": 6.559, "beta": 125.86}, "sites": [["Cu", "4b", 0, 0.2242, 0], ["Hg", "2a", 0.4974, 0, 0.4831], ["Si", "2a", 0.9566, 0, 0.454], ["Te", "2a", 0.341, 0, 0.7563], ["S", "2a", 0.8876, 0, 0.7272], ["S", "4b", 0.348, 0.2834, 0.2122]], "relaxed_in": "r²SCAN", "starting_structure": "a calculated one from the Open Quantum Materials Database"}, "values": {"host_band_gap_eV": 1.46, "stable_charges": [1, 0], "transition_levels": [{"charges": "+1/0", "above_valence_band_eV": 1.44, "below_conduction_band_eV": 0.01, "kind": "shallow donor"}]}, "ground_state": {"method": "r²SCAN", "program": "our DFT code", "energy_above_hull_meV_per_atom": 91, "magnetic_order": "none"}, "notes_on_the_results": {"notes": ["VASP then ran DD-RSH-CAM on two of the defect's structures and on the perfect cell, with the atoms held. Those are the states that were stable in r²SCAN or might become so, with any other spin that lay lowest in PBEsol but that neither of the two could hold, and the hybrid hasn't tested any other charge. The valence-band top is the perfect cell's highest level, moved by r²SCAN's step from its k-point to the true top, and the gap of 1.5 eV is DD-RSH-CAM's by our DFT code. These values leave out spin–orbit coupling, which hardly changes the ground state's gap. DD-RSH-CAM's share of exact exchange falls from 100% at short range to 10% at long range, which is the inverse of the crystal's electronic permittivity, and is half way between at 0.4 Å. In our tests DD-RSH-CAM gives Cu₂O its measured gap, but makes those of CuCl, CuBr and CuI 0.5 to 0.8 eV too wide.", "As the Fermi level rises through the gap, the defect's charge goes from +1 to 0. (+1/0) is shallow: no deeper state of its electron was found, and a hydrogen-like model with a calculated band mass of 0.19 free-electron masses binds it by roughly 0.011 eV. No negative state was found to be stable in the gap (though the crossing (+1/−1) lies only 0.01 eV inside the conduction band).", "Counting from the valence-band top, the study from r²SCAN's energies, in HSE06's gap of 1.2 eV, has (+1/−1) at 1.10 eV. That puts (+1/−1) 0.11 eV below HSE06's conduction-band bottom.", "At a charge of +1, it has 3 S at 2.77 to 2.80 Å, 2 Te at 3.20 to 3.38 Å and 2 Cu at 3.21 to 3.23 Å, where Hg had 3 S at 2.55 to 2.68 Å and 1 Te at 2.72 Å, and lies 0.9 Å off the site."]}, "run_times": {"this_property": ["Our DFT code, r²SCAN DFPT permittivity and Born charges with their ground state (8 atoms, 245 k-points, further k-points of its own for the field's response): 1.7 min on 16 vCPUs (AMD EPYC).", "Our DFT code, RPA@r²SCAN dielectric matrix at one q-point with its ground state (8 atoms, 4 k-points, 710 empty bands, 150 eV screening cutoff): 16 s on 16 vCPUs (Intel Xeon).", "Our DFT code, DD-RSH-CAM single point (8 atoms, 80 k-points): 74 s on 16 vCPUs (AMD EPYC).", "Our DFT code, DD-RSH-CAM's screened stand-in single point with band energies (8 atoms, 80 k-points, bands at 2 k-points): 99 s on 16 vCPUs (Intel Xeon).", "Our DFT code, r²SCAN single point (8 atoms, 60 k-points): 6 s on 4 vCPUs (AMD EPYC 9R45).", "Our DFT code, HSE06 single point with band energies (8 atoms, 80 k-points, bands at 2 k-points): 82 s on 16 vCPUs (Intel Xeon).", "Our DFT code, r²SCAN single point with band energies (8 atoms, 5×5×5 k-mesh, bands at 4 k-points): 12 s on 4 vCPUs (Intel Xeon).", "Our DFT code, r²SCAN DFPT Γ-point phonons, permittivity and Born charges with their ground state (8 atoms, 245 k-points, further k-points of its own for the field's response): 90 s on 16 vCPUs (AMD EPYC).", "pydefect, finite-size charge corrections, 12 runs: 2 to 3 s each on 4 vCPUs, summing to 26 s.", "Its runs, timed or not, include those on the perfect crystal, and the semilocal search for the defect's structures."]}}